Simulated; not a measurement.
{"formula": "SrCa7Mn6Fe2O24", "space_group": "Amm2", "property": "band gap", "method": {"name": "HSE06, without phonons or spin–orbit coupling", "program": "dft", "known_error": "In our tests HSE06 and r²SCAN disagreed on which magnets are half-metals, as on Co₂MnSi and Co₂FeSi, and we have no test of one spin's gap against measurement."}, "notes": ["HSE06 exaggerates a metal's splitting of the spins, and can make a half-metal of one that really has no such gap, or no moments.", "The calculation keeps the crystal's symmetry, so it could miss a gap that needs orbitals or charges to order, or atoms to pair.", "The remaining notes are on the crystal's structure and ground state.", "r²SCAN+U can choose the wrong magnetic order, or give one to a crystal that really has none."], "caution": "The crystal's structure or ground state is in some doubt; see the notes after the results.", "structure": {"cell": {"a": 7.441, "b": 10.585, "c": 10.709}, "sites": [["Sr", "2a", 0, 0, -0.0008], ["Ca", "2a", 0, 0, 0.4951], ["Ca", "2b", 0.5, 0, 0.0045], ["Ca", "2b", 0.5, 0, 0.5028], ["Ca", "4d", 0, 0.2474, 0.2538], ["Ca", "4e", 0.5, 0.2509, 0.2469], ["Mn", "4c", 0.2514, 0, 0.2516], ["Mn", "8f", 0.2512, 0.2489, 0.4999], ["Fe", "4c", 0.2508, 0, 0.7489], ["O", "2a", 0, 0, 0.2221], ["O", "2a", 0, 0, 0.7142], ["O", "2b", 0.5, 0, 0.2878], ["O", "2b", 0.5, 0, 0.7862], ["O", "4d", 0, 0.2466, 0.5372], ["O", "4e", 0.5, 0.2511, 0.4625], ["O", "8f", 0.2116, 0.1243, 0.3756], ["O", "8f", 0.2924, 0.125, 0.6226], ["O", "8f", 0.216, 0.1294, 0.8714], ["O", "8f", 0.2887, 0.1248, 0.1253]], "relaxed_in": "r²SCAN+U (U = 1.7 eV on Mn and 2.5 eV on Fe)", "starting_structure": "a calculated one from the Materials Project"}, "values": {"band_gap_eV": 0.0, "gap_of_one_spin_eV": 1.94, "sizes_of_the_largest_moments_within_atomic_spheres_μB": {"Fe": 3.46, "Mn": 2.66}}, "ground_state": {"method": "r²SCAN+U", "program": "dft", "energy_above_hull_meV_per_atom": 30, "band_gap_eV": 0.0, "magnetic_order": "ferrimagnetic"}, "notes_on_the_results": {"notes": ["It is a half-metal in HSE06: the minority spin has a gap of 1.94 eV, with the Fermi level about 0.7 eV above the gap's lower edge.", "In r²SCAN+U it is a half-metal too.", "The remaining notes are on the crystal's structure and ground state.", "The crystal's relaxation moved far from the starting structure.", "The crystal comes out as a metal with its U, which suits insulators: a U favours moments, and an order of charges or orbitals that would open a gap can be missed."]}, "run_times": {"this_property": ["HSE06 single point with band energies, 2 runs (40 atoms, 36 k-points, bands at 9 k-points, spin-polarised): 3.5 to 4.2 min each on 32 vCPUs (Intel Xeon).", "PBEsol+U single point, 6 runs (40 atoms, 8 k-points, spin-polarised): 37 to 95 s each on 4 vCPUs (Intel Xeon), summing to 7.5 min.", "PBEsol+U search for the lowest filling of the orbitals (40 atoms, 8 k-points, spin-polarised, light settings): 83 s on 4 vCPUs (Intel Xeon).", "Together these used 4.7 vCPU-hours."]}}